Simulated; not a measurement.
{"formula": "Pb2Nb2O3(SeO3)4", "space_group": "C2/c", "property": "relaxed structure and ground state", "method": {"name": "B3LYP", "program": "dft", "in_general": "The crystal is relaxed with density functional theory in a plane-wave PAW code, using B3LYP, a hybrid functional that was fitted to molecules, with a fifth of exact exchange, with spin. DFT starts from a learned potential's guess (PET-MAD or PET-OMat) where that lies near the starting structure, and from the starting structure too where the guess goes far. A few collinear magnetic orders are tried wherever a moment survives, and the relaxation keeps the starting symmetry unless such an order lowers it. All this is at 0 K, for perfectly ordered crystals, without zero-point energy, spin–orbit coupling, a Hubbard U or long-range dispersion forces. Here r²SCAN relaxes each crystal first and searches its magnetic orders. B3LYP then relaxes it again on a coarser k-mesh, and its energy is corrected to the usual mesh by the change that r²SCAN shows between the two. In HSE06, where we tested it, that leaves an error of about 2 meV per atom in an insulator, and up to 20 in a metal. Where both functionals give a crystal no moments and a gap of over 0.15 eV, and r²SCAN shows that the coarser mesh displaces its structure, that is corrected in the same way.", "caveats": ["Spin–orbit coupling, which is left out, may narrow this gap. In our tests on 186 insulators with lead, pooled over methods from PBE and r²SCAN to hybrids and G₀W₀, it took 0.3 eV off the gap in the median, and up to 1.4."]}, "structure": {"cell": {"a": 26.979, "b": 7.235, "c": 7.857, "beta": 94.45}, "sites": [["Pb", "8f", 0.2048, 0.1046, 0.3191], ["Nb", "8f", 0.0704, 0.4925, 0.2372], ["Se", "8f", 0.0801, 0.0873, 0.515], ["Se", "8f", 0.1878, 0.3933, 0.9371], ["O", "4e", 0, 0.4997, 0.25], ["O", "8f", 0.0744, 0.2346, 0.6877], ["O", "8f", 0.075, 0.2326, 0.3407], ["O", "8f", 0.0741, 0.4263, 0.0206], ["O", "8f", 0.1406, 0.0357, 0.5309], ["O", "8f", 0.1473, 0.4998, 0.2884], ["O", "8f", 0.2167, 0.2387, 0.818], ["O", "8f", 0.232, 0.4362, 0.4507]], "relaxed_in": "B3LYP", "starting_structure": "a measured one from the Crystallography Open Database", "before_relaxation": {"space_group": "C2/c", "cell": {"a": 26.493, "b": 7.001, "c": 7.686, "beta": 94.5}, "sites": [["Pb", "8f", 0.2024, 0.1119, 0.3125], ["Nb", "8f", 0.071, 0.4913, 0.2371], ["Se", "8f", 0.0787, 0.0733, 0.5139], ["Se", "8f", 0.1888, 0.391, 0.938], ["O", "4e", 0, 0.4969, 0.25], ["O", "8f", 0.074, 0.2281, 0.6875], ["O", "8f", 0.0751, 0.2215, 0.3364], ["O", "8f", 0.0747, 0.4265, 0.0152], ["O", "8f", 0.1396, 0.0171, 0.532], ["O", "8f", 0.1481, 0.4935, 0.2856], ["O", "8f", 0.2171, 0.2339, 0.8131], ["O", "8f", 0.2345, 0.4374, 0.4517]]}}, "values": {"volume_Å3_per_atom": 16.62, "density_g_per_cm3": 5.02, "formation_energy_eV_per_atom": -1.562, "band_gap_eV": 4.45, "least_direct_gap_eV": 4.49, "magnetic_order": "none"}, "measured": ["Measured at an unlisted temperature: a = 26.493 Å, b = 7.001 Å, c = 7.686 Å and β = 94.50° (Li et al., Inorganic Chemistry, 2010; COD 4315915). The relaxed volume is 7.6% larger. In the measured cell, the relaxed fractional coordinates put every atom within 0.14 Å of its measured place."], "notes_on_the_results": {"notes": ["Relaxed Pb₂Nb₂O₃(SeO₃)₄: space group C2/c, 46 atoms in the primitive cell, 16.62 Å³ per atom, 5.02 g/cm³", "Neighbours: Pb has 6 O at 2.41 to 2.92 Å [1 more O at 3.07 Å]. Nb has 6 O at 1.78 to 2.30 Å [NbO₆ octahedron, uneven bonds, angles 81 to 101°]. Se1 and Se2 have 3 O at 1.67 to 1.74 Å [SeO₃ trigonal pyramid]. O1 has 2 Nb at 1.91 Å (177° apart). O2, O3 and O6 have 1 Se at 1.72 to 1.74 Å and 1 Nb at 2.02 to 2.08 Å (Se–O–Nb 136 to 151°). O4 has 2 Nb at 1.78 and 2.30 Å (149° apart). O5 has 1 Se at 1.67 Å and 2 Pb at 2.54 and 2.92 Å. O7 and O8 have 1 Se at 1.69 to 1.71 Å and 2 Pb at 2.41 to 2.70 Å. The shortest Nb–Nb distance is 3.82 Å.", "Formation energy: −1.562 eV per atom, from fcc Pb (space group Fm-3m), bcc Nb (space group Im-3m), trigonal Se (space group P3_121) and O₂ molecules.", "Magnetism: no moments.", "r²SCAN had relaxed the crystal to 15.74 Å³ per atom.", "Band gap (B3LYP): 4.45 eV, indirect, from a point near k = (0.53, 0.42, −0.15) to Γ. The least direct gap is 4.49 eV, at a point near k = (0, 0.27, 0). Spin–orbit coupling, which is left out, may narrow this gap. In our tests on 186 insulators with lead, pooled over methods from PBE and r²SCAN to hybrids and G₀W₀, it took 0.3 eV off the gap in the median, and up to 1.4. On this structure r²SCAN's gap is 3.23 eV, and its least direct gap is 3.25 eV. Here k is in the reciprocal axes of the conventional cell."]}, "run_times": {"this_calculation": ["The learned potential PET-MAD, first guess at the structure, which DFT may not use (46 atoms): 17 s on 4 vCPUs (AMD EPYC).", "r²SCAN single point, 3 runs (46 atoms): from 29 s (15 k-points, spin-polarised) to 90 s (60 k-points) on 16 vCPUs, summing to 2.8 min.", "r²SCAN single point (46 atoms, 6 k-points): 12 s on 4 vCPUs (AMD EPYC).", "r²SCAN relaxation (46 atoms, 15 k-points, 7 steps): 36 s on 16 vCPUs (AMD EPYC).", "B3LYP relaxation (46 atoms, 6 k-points, 10 steps): 12 min on 16 vCPUs (Intel Xeon).", "r²SCAN single point with band energies, 3 runs (46 atoms, 15 k-points): from 66 s (bands at 28 k-points) to 2.1 min (bands at 39 k-points) on 16 vCPUs (Intel Xeon), summing to 4.4 min.", "B3LYP single point with band energies (46 atoms, 9 k-points, bands at 3 k-points): 89 s on 32 vCPUs (Intel Xeon).", "Together these used 6.1 vCPU-hours."]}}